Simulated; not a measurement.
{"formula": "C9H7ClN2S2", "space_group": "P2_1", "property": "orbital make-up of the electronic states", "method": {"name": "r²SCAN+rVV10, with Löwdin's projections of the states", "program": "our DFT code", "known_error": "In our tests on 61 crystals, our DFT code and VASP agreed within 0.05 eV on a centre and 1 point on a share nine times in ten, but another choice of orbitals often changes a share by 10 to 60% of itself, and typically moves a centre by 0.1 eV, or by 0.3 for an early metal's d and 0.7 for a metal's p."}, "notes": ["Our DFT code projects the states on free atoms' orbitals, made orthogonal by Löwdin's method, and our own script averages over energy, so counts and shares are approximate.", "A shell's centre is the mean energy of the middle 80% of its filled states, over all its element's atoms, and its marks are the means around their 10% and 90% points. Its count includes its share of the bonds, so a formally empty shell has one too.", "What a shell has below the lowest energy that is counted, as in the 2s bands of N, O and F, is left out, so its count can be short.", "Energies are from the valence-band top, and states are counted down to −12 eV. A shell may have gaps between its marks, so its centre is a mean and needn't be a level. Weight in a distant band can pull a mark far out, and the centre too.", "The shares of the highest filled and the lowest empty state are means over any states that are degenerate with them. Those within 0.3 eV can differ, since a flatter band nearby can outweigh that state.", "The rest of the states lies in shells that aren't named, such as most elements' outer s, or in no orbital, as between the atoms."], "caution": "The crystal's structure or ground state is in some doubt; see the notes after the results.", "values": {"filled_shells": {"C 2p": {"electrons_per_atom": 2.7, "centre_eV": -5.42, "lower_mark_eV": -9.4, "upper_mark_eV": -1.2}, "H 1s": {"electrons_per_atom": 0.7, "centre_eV": -6.1, "lower_mark_eV": -9.6, "upper_mark_eV": -3.2}, "N 2p": {"electrons_per_atom": 3.5, "centre_eV": -3.85, "lower_mark_eV": -9.0, "upper_mark_eV": -1.3}, "S 3p": {"electrons_per_atom": 3.8, "centre_eV": -3.81, "lower_mark_eV": -8.1, "upper_mark_eV": -1.5}, "Cl 3p": {"electrons_per_atom": 5.0, "centre_eV": -4.35, "lower_mark_eV": -7.9, "upper_mark_eV": -2.6}}, "shares_within_0.3_eV_of_the_valence_band_top_percent": {"C 2p": 72, "N 2p": 15, "S 3p": 5, "Cl 3p": 4, "H 1s": 3, "the rest": 1}, "shares_within_0.3_eV_of_the_conduction_band_bottom_percent": {"C 2p": 60, "N 2p": 18, "S 3p": 14, "Cl 3p": 2, "H 1s": 1, "the rest": 4}, "shares_of_the_highest_filled_state_percent": {"C 2p": 68, "N 2p": 17, "S 3p": 7, "Cl 3p": 4, "H 1s": 2, "the rest": 2}, "shares_of_the_lowest_empty_state_percent": {"C 2p": 60, "N 2p": 17, "S 3p": 13, "Cl 3p": 3, "H 1s": 1, "the rest": 5}}, "structure": {"cell": {"a": 3.802, "b": 22.771, "c": 5.917, "beta": 102.98}, "sites": [["C", "2a", 0.0102, 0, 0.2033], ["C", "2a", 0.2625, 0.0865, 0.1967], ["C", "2a", 0.2683, 0.4357, 0.0753], ["C", "2a", 0.291, 0.0842, 0.4321], ["C", "2a", 0.2653, 0.8092, 0.5946], ["C", "2a", 0.2855, 0.7837, 0.8073], ["C", "2a", 0.4407, 0.3818, 0.1556], ["C", "2a", 0.4562, 0.1277, 0.6121], ["C", "2a", 0.4225, 0.8654, 0.6166], ["H", "2a", 0.139, 0.7883, 0.4326], ["H", "2a", 0.2398, 0.4674, 0.2086], ["H", "2a", 0.255, 0.1477, 0.6945], ["H", "2a", 0.3674, 0.1225, 0.1119], ["H", "2a", 0.3392, 0.6071, 0.2509], ["H", "2a", 0.4379, 0.8936, 0.4716], ["H", "2a", 0.4173, 0.6627, 0.4678], ["N", "2a", 0.1047, 0.0401, 0.0684], ["N", "2a", 0.1547, 0.447, 0.8568], ["S", "2a", 0.1144, 0.0184, 0.4959], ["S", "2a", 0.5052, 0.3271, 0.9649], ["Cl", "2a", 0.1271, 0.7158, 0.8563]], "relaxed_in": "r²SCAN+rVV10", "starting_structure": "a measured one from the Crystallography Open Database"}, "ground_state": {"method": "r²SCAN+rVV10", "program": "our DFT code", "energy_above_hull_meV_per_atom": 323, "magnetic_order": "none"}, "notes_on_the_results": {"notes": ["The remaining notes are on the crystal's structure and ground state.", "Its volume ends 7% smaller than in the measured structure from which it began. The calculation leaves out thermal and zero-point expansion.", "In our tests on crystals of molecules, so narrow a gap in r²SCAN+rVV10 was typically 25 to 40% narrower than HSE06's, which may itself be too narrow."]}, "run_times": {"this_property": ["Our DFT code, r²SCAN+rVV10 single point with density of states (42 atoms, 105 k-points, 450-point k-mesh for the density of states): 2.6 min on 16 vCPUs (AMD EPYC)."]}}